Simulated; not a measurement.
{"formula": "Sc2NiIrAl4", "space_group": "Amm2", "property": "relaxed structure and formation energy", "method": {"name": "r²SCAN", "program": "dft", "known_error": "On alloys and other crystals with few anions or none in our tests, it missed measured formation enthalpies by 0.05 eV per atom and volumes by 1.5% on average. Its competing phases and elements may have used any of our builds. Put on one zero, their energies agreed within 0.13 meV per atom in nine of ten, but about one magnetic run in fifty ended in another state."}, "notes": ["A learned potential took the relaxation's first steps, and DFT finished it. No distortion of lower symmetry was looked for, except any that an order of spins or orbitals brings, so the crystal may be unstable against one.", "The values with spin–orbit coupling rest on a further run, with no atom moved. All the others leave it out.", "The hull is built from a list of measured and predicted phases of these elements, in the same method. Most of those were relaxed by a learned potential and then loosely by DFT, which in a few left the potential's cell as it was.", "In our tests the cohesive energies of 22 transition metals missed by 0.4 eV per atom on average, and a compound carries its elements' errors in proportion.", "The states at the Fermi level are averaged over about 0.1 eV.", "A label such as Sc1 counts that element's sites, in the structure's order.", "The formation energy is relative to hcp Sc (ferromagnetic in r²SCAN, unlike the real metal; the moments lower that metal by about 40 meV per Sc atom), ferromagnetic fcc Ni, fcc Ir and fcc Al.", "Our list of phases has no other structure of this formula, so none was compared."], "structure": {"cell": {"a": 6.84, "b": 4.047, "c": 9.549}, "sites": [["Sc", "2a", 0, 0, 0], ["Sc", "2b", 0.5, 0, 0.137], ["Ni", "2a", 0, 0, 0.276], ["Ir", "2b", 0.5, 0, 0.8544], ["Al", "4c", 0.191, 0, 0.7125], ["Al", "4c", 0.2945, 0, 0.4183]], "relaxed_in": "r²SCAN", "before_relaxation": {"source": "a calculated one from the Open Quantum Materials Database", "space_group": "Amm2", "cell": {"a": 6.829, "b": 4.08, "c": 9.587}, "sites": [["Sc", "2a", 0, 0, 0], ["Sc", "2b", 0.5, 0, 0.1402], ["Ni", "2a", 0, 0, 0.2761], ["Ir", "2b", 0.5, 0, 0.8571], ["Al", "4c", 0.1923, 0, 0.7117], ["Al", "4c", 0.2941, 0, 0.4227]]}}, "values": {"formation_energy_eV_per_atom": -0.794, "energy_above_hull_meV_per_atom": 40, "cohesive_energy_eV_per_atom": 5.07, "band_gap_eV": 0.0, "states_at_fermi_level_per_eV_per_atom": 0.55, "unenhanced_sommerfeld_coefficient_mJ_per_K2_per_mol_of_atoms": 1.29, "density_g_per_cm3": 5.64, "volume_Å3_per_atom": 16.52, "magnetic_order": "none", "formation_energy_with_spin_orbit_eV_per_atom": -0.791, "band_gap_with_spin_orbit_eV": 0.0, "states_at_fermi_level_with_spin_orbit_per_eV_per_atom": 0.52, "dimensions_of_bonding": 3, "is_polar": true, "nearest_neighbours_Å": {"Ni–Al": 2.43, "Ir–Al": 2.51, "Sc–Ni": 2.64, "Sc–Ir": 2.7}, "neighbours": {"Sc1": "3 Ni (1 at 2.64 and 2 at 2.94 Å), 10 Al (4 at 2.96, 2 at 3.04 and 4 at 3.15 Å) and 2 Sc at 3.66 Å", "Sc2": "3 Ir (1 at 2.70 and 2 at 2.90 Å), 10 Al (4 at 3.01, 2 at 3.03 and 4 at 3.23 Å), 2 Sc at 3.66 Å and 2 Ni at 3.67 Å", "Ni": "6 Al (2 at 2.43 and 4 at 2.48 Å) and 3 Sc (1 at 2.64 and 2 at 2.94 Å)", "Ir": "6 Al (2 at 2.51 and 4 at 2.54 Å) and 3 Sc (1 at 2.70 and 2 at 2.90 Å)", "Al1": "2 Ni at 2.48 Å, 1 Ir at 2.51 Å, 4 Al (1 at 2.61, 1 at 2.90 and 2 at 2.91 Å) and 5 Sc (2 at 3.01, 1 at 3.04 and 2 at 3.15 Å)", "Al2": "1 Ni at 2.43 Å, 2 Ir at 2.54 Å, 4 Al (1 at 2.81, 1 at 2.90 and 2 at 2.91 Å) and 5 Sc (2 at 2.96, 1 at 3.03 and 2 at 3.23 Å)"}, "lowest_mixture_of_other_formulas": [{"formula": "ScNiAl2", "space_group": "Cmcm", "share_of_atoms": 0.5, "formation_energy_eV_per_atom": -0.686, "structure_is_from": "the Materials Project"}, {"formula": "Sc6Ir5Al7", "space_group": "P6_3/mcm", "share_of_atoms": 0.281, "formation_energy_eV_per_atom": -1.045, "structure_is_from": "OQMD"}, {"formula": "Sc2Ir3Al9", "space_group": "Cmcm", "share_of_atoms": 0.219, "formation_energy_eV_per_atom": -0.897, "structure_is_by_analogy": true}], "energy_above_that_mixture_meV_per_atom": 40}, "notes_on_the_results": {"notes": ["No lower state came from starting with parallel or opposed spins."]}, "run_times": {"relaxation_and_ground_state": ["The learned potential PET-OMat, first guess at the structure, which DFT may not use (8 atoms): 10 s on 4 vCPUs (Intel Xeon).", "r²SCAN single point, 9 runs (8 atoms): from 8 s (240 k-points, light settings) to 24 s (800 k-points) on 4 vCPUs, summing to 2.2 min.", "r²SCAN single point, 4 runs (16 atoms, spin-polarised, light settings): from 11 s to 20 s (both of those: 120 k-points) on 16 vCPUs (AMD EPYC), summing to 61 s.", "r²SCAN relaxation (8 atoms, 288 k-points, 6 steps): 12 s on 16 vCPUs (AMD EPYC).", "r²SCAN single point with band energies (8 atoms, 320 k-points, bands at 295 k-points): 10 s on 16 vCPUs (AMD EPYC).", "r²SCAN single point with density of states (8 atoms, 144 k-points, 1,152-point k-mesh for the density of states): 42 s on 4 vCPUs (Intel Xeon).", "r²SCAN+SOC single point with density of states (8 atoms, 144 k-points, 1,152-point k-mesh for the density of states): 14 s on 16 vCPUs (AMD EPYC).", "Together these used 38 vCPU-minutes."]}}